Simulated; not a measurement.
{"material": "amorphous SiO₂/largely crystalline HfO₂ with an oxide layer of 50% Nb and 50% W", "family": "dipole layers between amorphous silica and largely crystalline hafnia", "design": {"dopant": "W", "codopant": "Nb", "share": 50}, "added_cations_1e14_per_cm2": {"Nb": 3.63, "W": 3.63}, "method": "Learned potentials made this structure. NEP89 quenched the two films, and PET-MAD relaxed them, and then, with every mass set to 25 u, melted the middle of the stack at 5000 K, held it at 3200 K for 4.5 ps, cooled it to 1400 K in 9 ps and then to 100 K, and relaxed it. r²SCAN at 500 eV (PAW, Γ point, dipole correction) then relaxed it for up to 12 steps, towards 0.12 eV/Å. Atoms tagged 0 stayed where the potentials put them, and those tagged 2 moved as one body. The undoped stacks' and crystalline oxides' values were calculated beforehand in the DFT code, with the same PAW files. A threshold shift is the vacuum step of a blank, which is the same stack with a layer of HfO₂, less this stack's.", "check_against_measurements": "This method missed its check: for six elements, differences between mean shifts were 0.32 V off, where 0.25 was allowed and predicting no change gives 0.44. That supports a large change's direction, and not its size. The other quantities are unchecked. No measured shift was compared for Nb. No measured shift was compared for W.", "limits": "There is no silicon channel, gate metal or fixed charge, and the layer was put at the interface by hand. The potentials have no explicit long-range electrostatics. PET-MAD's energies favour large dipoles more than r²SCAN's do, so it probably exaggerates differences between layers. The slab's free faces can set its gap. The melt's height is fixed by an assumed volume for each oxide, which the added thickness mostly repeats.", "note": "This is one small glass. Its step scatters from glass to glass by 0.6 to 1.2 V, depending on the layer, so only the mean of many is a prediction. A state's shares are as the DFT code divides it among the atoms, and another division would give other shares.", "zero_of_the_shifts": "The blank only adds HfO₂ to HfO₂, which should shift nothing, yet its vacuum step lies 0.26 ± 0.05 V from that of the stack with no layer, for an unknown cause. So the zero of these shifts is unsure by about that much, and those from the blank were mostly more negative than the measured ones. This layer's mean shift is negative from the blank and positive from the stack with no layer, so the calculation doesn't show which way it moves a threshold.", "threshold_shift_of_all_cells_V": {"mean": -0.251, "standard_error": 0.067, "cells": 125, "mean_from_the_stack_with_no_layer": 0.015}, "r2SCAN": {"vacuum_step_hafnia_less_silica_eV": -1.959, "slab_gap_eV": 2.325, "highest_filled_state_shares": {"O": 0.95, "Si": 0.05, "Hf": 0.0, "Nb": 0.0, "W": 0.0}, "lowest_empty_state_shares": {"O": 0.37, "Si": 0.0, "Hf": 0.05, "Nb": 0.29, "W": 0.3}, "threshold_shift_V": 0.59, "largest_force_left_eV_per_angstrom": 0.112, "dopants": {"Nb": {"effective_coordination_number": 4.58, "oxygen_bond_angstrom": 1.908, "share_of_its_oxygens_on_Si": 0.22, "share_of_its_oxygens_on_Hf": 0.5}, "W": {"effective_coordination_number": 4.61, "oxygen_bond_angstrom": 1.834, "share_of_its_oxygens_on_Si": 0.16, "share_of_its_oxygens_on_Hf": 0.53}}, "Si_O_Si_bridges": 44, "oxygens_on_one_Si": 9, "O_O_bonds": 0}, "structure_from_the_learned_potentials": {"cell_angstrom": [10.5, 10.5, 30.0], "elements": "O O Si O O O O Si Si O O Si O O O Si O O Si Si Si O O Si O O O Si O O Si Si O O O O O Si Si O O O Si Si O O Si O O Si O O O O O O O O O Si O Si Si O O O O Si Si O O Si Hf O O O Hf Hf O O O Hf O Hf O Hf Hf O O Hf Hf O O O O Hf O O O O Hf Hf O Hf Hf O O O O O O O O O Hf Hf Hf Hf O O O O O Hf O O Hf O O O O Hf O O O Hf Hf O O O Hf O O O O Nb Nb O W O O Nb O O O O W O O O O O O O Nb O W O O O W O O O", "tags": "100010111010110001101101111100110011101101010001000101011110010100001000112212121111212222222122211212122112112211121222122111111112122211221221111111111111111111111111111111", "positions_angstrom": [[9.297, 1.66, 10.971], [0.514, 7.755, 7.897], [7.578, 5.099, 5.936], [5.448, 2.96, 7.29], [0.204, 10.01, 10.822], [6.96, 9.418, 5.719], [9.622, 8.047, 11.678], [7.902, 0.903, 11.333], [2.574, 0.597, 9.29], [1.35, 4.02, 5.351], [1.338, 7.907, 12.586], [0.034, 3.964, 6.336], [1.167, 1.371, 9.314], [4.3, 9.821, 12.633], [3.249, 5.728, 5.582], [6.077, 6.374, 8.19], [7.47, 6.648, 5.362], [10.147, 6.119, 9.906], [10.278, 0.806, 9.953], [3.808, 7.034, 6.346], [4.755, 5.788, 13.732], [7.696, 0.623, 12.908], [5.039, 7.69, 5.517], [8.254, 10.072, 14.028], [2.526, 5.638, 11.891], [7.802, 10.022, 10.403], [6.555, 1.516, 10.574], [6.416, 6.513, 11.302], [6.71, 7.757, 7.623], [0.316, 5.029, 7.527], [6.473, 0.129, 9.638], [2.943, 0.232, 12.406], [4.504, 6.445, 7.72], [2.979, 3.756, 7.423], [3.252, 9.823, 18.338], [2.981, 0.427, 10.825], [7.937, 6.068, 11.314], [4.164, 3.02, 8.247], [9.487, 6.52, 11.354], [9.704, 9.582, 13.548], [4.05, 3.232, 5.099], [2.102, 6.104, 9.022], [5.555, 2.891, 5.684], [0.26, 9.188, 12.297], [9.461, 0.794, 8.53], [3.743, 1.508, 8.655], [9.966, 0.881, 7.0], [5.196, 9.694, 10.002], [0.534, 10.145, 6.688], [2.902, 4.169, 5.832], [2.411, 9.718, 8.427], [5.957, 6.283, 9.776], [6.595, 4.036, 5.172], [5.578, 5.589, 12.34], [0.008, 2.388, 6.724], [7.095, 9.058, 14.538], [6.124, 8.036, 11.782], [3.683, 7.014, 13.644], [3.573, 7.892, 11.116], [0.559, 6.25, 8.538], [9.084, 4.483, 5.77], [4.817, 8.91, 11.378], [1.488, 8.949, 7.341], [4.318, 3.883, 9.605], [8.576, 0.774, 6.19], [6.12, 1.372, 5.508], [6.996, 5.216, 7.471], [7.029, 0.372, 6.445], [2.717, 7.185, 12.324], [2.605, 8.134, 6.456], [6.599, 0.377, 8.069], [6.583, 7.89, 5.998], [2.774, 4.02, 17.096], [3.083, 9.214, 21.28], [6.505, 5.596, 24.893], [1.586, 0.348, 23.087], [4.216, 3.662, 20.827], [2.697, 9.095, 23.369], [8.239, 2.097, 21.21], [9.362, 3.846, 22.888], [5.85, 4.205, 19.728], [1.927, 5.592, 19.578], [4.079, 1.041, 15.836], [9.523, 4.004, 20.884], [4.062, 2.098, 24.857], [2.73, 7.959, 17.397], [0.11, 0.345, 24.474], [4.116, 0.349, 22.893], [9.311, 2.098, 24.848], [2.7, 2.098, 23.378], [7.946, 5.595, 23.365], [9.309, 5.601, 24.844], [6.506, 9.091, 24.894], [3.188, 4.044, 19.108], [1.253, 2.096, 24.901], [5.361, 0.342, 24.478], [4.113, 3.845, 22.894], [8.771, 7.289, 19.226], [9.676, 2.254, 16.924], [6.832, 3.843, 23.086], [4.337, 7.637, 20.829], [5.36, 7.343, 24.471], [0.153, 9.228, 20.092], [5.36, 3.844, 24.479], [7.948, 2.095, 23.371], [7.053, 2.154, 17.318], [6.151, 7.04, 20.232], [1.583, 3.846, 23.088], [0.7, 6.848, 18.575], [5.372, 9.399, 20.165], [9.36, 7.345, 22.882], [6.833, 0.344, 23.084], [0.553, 5.207, 20.852], [6.663, 7.342, 17.806], [6.819, 2.374, 19.61], [0.108, 3.846, 24.477], [6.322, 7.829, 15.904], [2.696, 5.598, 23.371], [1.252, 5.598, 24.895], [9.364, 0.35, 22.886], [0.206, 2.346, 20.181], [4.111, 7.343, 22.887], [6.505, 2.092, 24.897], [4.106, 0.437, 20.721], [4.916, 1.311, 18.802], [7.658, 0.485, 19.259], [9.254, 0.325, 20.695], [2.945, 2.077, 21.177], [7.07, 4.897, 17.305], [0.066, 5.192, 15.501], [8.084, 9.302, 21.093], [0.108, 7.345, 24.469], [5.509, 1.999, 21.11], [1.579, 7.346, 23.077], [4.063, 9.094, 24.844], [7.946, 9.094, 23.363], [7.308, 5.679, 19.253], [0.908, 8.892, 17.241], [6.83, 7.345, 23.076], [1.254, 9.092, 24.894], [7.081, 8.791, 19.239], [9.312, 9.096, 24.839], [4.061, 5.598, 24.849], [8.02, 4.086, 14.81], [5.685, 6.11, 15.019], [8.456, 0.668, 17.261], [6.612, 3.62, 16.135], [8.351, 6.838, 15.193], [10.234, 8.367, 18.601], [2.378, 3.037, 15.396], [2.703, 5.962, 17.004], [2.709, 4.779, 10.215], [4.383, 8.549, 16.382], [9.978, 0.631, 18.625], [1.462, 3.638, 10.356], [8.083, 5.38, 21.179], [9.212, 5.466, 14.5], [8.752, 9.201, 17.685], [6.418, 9.924, 17.311], [4.036, 4.33, 13.909], [8.404, 3.748, 19.201], [3.321, 5.61, 21.192], [5.815, 2.536, 14.566], [1.523, 10.284, 12.937], [4.608, 0.103, 17.35], [9.88, 5.65, 12.766], [0.38, 2.382, 18.319], [4.684, 3.665, 16.492], [0.817, 4.184, 18.204], [3.391, 1.653, 13.166], [3.98, 2.588, 14.589], [1.965, 1.886, 17.803], [3.199, 7.268, 19.232], [8.513, 0.417, 15.448]]}, "structure_after_r2SCAN": {"cell_angstrom": [10.5, 10.5, 30.0], "elements": "O O Si O O O O Si Si O O Si O O O Si O O Si Si Si O O Si O O O Si O O Si Si O O O O O Si Si O O O Si Si O O Si O O Si O O O O O O O O O Si O Si Si O O O O Si Si O O Si Hf O O O Hf Hf O O O Hf O Hf O Hf Hf O O Hf Hf O O O O Hf O O O O Hf Hf O Hf Hf O O O O O O O O O Hf Hf Hf Hf O O O O O Hf O O Hf O O O O Hf O O O Hf Hf O O O Hf O O O O Nb Nb O W O O Nb O O O O W O O O O O O O Nb O W O O O W O O O", "tags": "100010111010110001101101111100110011101101010001000101011110010100001000112212121111212222222122211212122112112211121222122111111112122211221221111111111111111111111111111111", "positions_angstrom": [[9.354, 1.714, 10.929], [0.514, 7.755, 7.897], [7.578, 5.099, 5.936], [5.448, 2.96, 7.29], [0.34, 10.099, 10.81], [6.96, 9.418, 5.719], [10.001, 8.021, 11.567], [7.975, 0.942, 11.296], [2.584, 0.6, 9.271], [1.35, 4.02, 5.351], [1.604, 8.028, 12.739], [0.034, 3.964, 6.336], [1.205, 1.429, 9.282], [4.427, 9.825, 12.598], [3.249, 5.728, 5.582], [6.077, 6.374, 8.19], [7.47, 6.648, 5.362], [10.056, 6.062, 9.806], [10.331, 0.852, 9.924], [3.808, 7.034, 6.346], [4.983, 5.788, 13.708], [7.852, 0.683, 12.883], [5.039, 7.69, 5.517], [8.526, 10.157, 13.944], [2.623, 5.649, 11.979], [7.892, 10.039, 10.399], [6.594, 1.499, 10.573], [6.54, 6.514, 11.306], [6.71, 7.757, 7.623], [0.316, 5.029, 7.527], [6.539, 0.111, 9.636], [3.129, 0.306, 12.358], [4.504, 6.445, 7.72], [2.979, 3.756, 7.423], [3.902, 9.916, 18.179], [3.082, 0.405, 10.775], [8.076, 6.174, 11.5], [4.164, 3.02, 8.247], [9.635, 6.531, 11.297], [9.912, 9.589, 13.438], [4.05, 3.232, 5.099], [2.077, 6.12, 9.099], [5.555, 2.891, 5.684], [0.51, 9.242, 12.253], [9.461, 0.794, 8.53], [3.743, 1.508, 8.655], [9.966, 0.881, 7.0], [5.295, 9.639, 9.985], [0.534, 10.145, 6.688], [2.902, 4.169, 5.832], [2.411, 9.718, 8.427], [6.107, 6.278, 9.779], [6.595, 4.036, 5.172], [5.665, 5.537, 12.258], [0.008, 2.388, 6.724], [7.441, 9.106, 14.494], [6.228, 8.024, 11.807], [3.926, 7.029, 13.674], [3.704, 7.833, 11.125], [0.559, 6.25, 8.538], [9.084, 4.483, 5.77], [4.924, 8.879, 11.366], [1.488, 8.949, 7.341], [4.35, 3.904, 9.591], [8.576, 0.774, 6.19], [6.12, 1.372, 5.508], [6.996, 5.216, 7.471], [7.029, 0.372, 6.445], [2.895, 7.182, 12.399], [2.605, 8.134, 6.456], [6.599, 0.377, 8.069], [6.583, 7.89, 5.998], [3.382, 4.138, 16.894], [3.762, 9.398, 21.068], [7.235, 5.793, 24.678], [2.316, 0.545, 22.872], [4.882, 3.845, 20.613], [3.427, 9.292, 23.154], [8.91, 2.294, 21.003], [10.093, 4.044, 22.674], [6.509, 4.382, 19.529], [2.611, 5.754, 19.361], [4.8, 1.037, 15.576], [10.177, 4.183, 20.653], [4.793, 2.295, 24.643], [3.326, 8.076, 17.208], [0.841, 0.542, 24.26], [4.846, 0.546, 22.678], [10.042, 2.295, 24.634], [3.43, 2.295, 23.163], [8.677, 5.793, 23.151], [10.04, 5.798, 24.63], [7.237, 9.288, 24.679], [3.836, 4.197, 18.899], [1.984, 2.293, 24.687], [6.092, 0.54, 24.264], [4.844, 4.042, 22.679], [9.474, 7.41, 19.014], [10.361, 2.298, 16.743], [7.562, 4.041, 22.872], [5.013, 7.821, 20.612], [6.09, 7.54, 24.257], [0.81, 9.347, 19.946], [6.091, 4.041, 24.264], [8.679, 2.292, 23.156], [7.684, 2.269, 17.13], [6.839, 7.211, 20.06], [2.313, 4.043, 22.873], [1.428, 7.045, 18.353], [6.055, 9.577, 20.002], [10.091, 7.542, 22.667], [7.563, 0.542, 22.869], [1.238, 5.342, 20.621], [7.32, 7.446, 17.657], [7.485, 2.546, 19.407], [0.838, 4.043, 24.262], [6.855, 7.731, 15.746], [3.427, 5.795, 23.157], [1.983, 5.796, 24.681], [10.095, 0.547, 22.672], [0.832, 2.441, 20.006], [4.841, 7.54, 22.673], [7.236, 2.289, 24.683], [4.767, 0.617, 20.499], [5.551, 1.443, 18.6], [8.356, 0.686, 19.074], [9.958, 0.512, 20.495], [3.624, 2.26, 20.977], [7.554, 5.015, 17.038], [0.659, 5.303, 15.279], [8.777, 9.49, 20.888], [0.838, 7.542, 24.254], [6.175, 2.182, 20.886], [2.31, 7.543, 22.862], [4.793, 9.291, 24.629], [8.677, 9.292, 23.149], [7.944, 5.832, 19.013], [1.542, 9.086, 17.052], [7.561, 7.542, 22.862], [1.985, 9.29, 24.679], [7.748, 8.936, 19.076], [10.042, 9.294, 24.624], [4.792, 5.796, 24.634], [8.653, 4.028, 14.688], [6.086, 6.085, 14.863], [9.108, 0.795, 17.104], [7.136, 3.672, 15.932], [8.814, 6.828, 15.014], [10.893, 8.541, 18.42], [2.86, 2.871, 15.395], [3.345, 6.069, 16.826], [2.773, 4.814, 10.27], [5.014, 8.608, 16.251], [10.685, 0.684, 18.439], [1.55, 3.655, 10.448], [8.77, 5.555, 20.957], [9.734, 5.47, 14.353], [9.379, 9.332, 17.508], [7.04, 10.04, 17.278], [4.196, 4.41, 14.036], [9.047, 3.936, 18.961], [3.991, 5.787, 20.986], [6.242, 2.866, 14.263], [1.7, 10.423, 12.908], [5.266, 0.173, 17.197], [10.226, 5.6, 12.58], [1.076, 2.441, 18.154], [5.242, 3.6, 16.411], [1.447, 4.252, 18.002], [3.733, 1.722, 13.03], [4.42, 2.567, 14.478], [2.68, 1.918, 17.76], [3.904, 7.4, 19.021], [8.929, 0.533, 15.302]]}, "run_times": ["melt and quench of 2 cells with the learned potential PET-MAD, 64 runs (174 atoms): 2,181 to 5,642 s each on 4 vCPUs (AMD EPYC, Intel Xeon).", "r²SCAN relaxation, 128 runs (174 atoms): 111 to 949 s each on 16 vCPUs (AMD EPYC, Intel Xeon).", "HSE06 single point, 4 runs (174 atoms): 442 to 530 s each on 16 vCPUs (AMD EPYC)."]}